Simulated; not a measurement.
{"formula": "Rb4Ce3US8", "space_group": "R-3m", "property": "Bader charges", "method": {"name": "r²SCAN+rVV10, with Bader's analysis of the density", "program": "our DFT code", "known_error": "In our tests on over 100 crystals, our DFT code's and VASP's mean charges of an element differed by 0.01 e in the median, and by about 0.3 e at most, in perchlorates, where our DFT code's match a calculation with all the electrons."}, "notes": ["A Bader charge is not an oxidation state: in a salt it's usually smaller, and in an alloy it also counts how the atoms share the space.", "Our own script averages the atoms' charges, and gives any maximum of the density on a bond between two like atoms of a non-metal or metalloid to those atoms.", "The values leave out spin–orbit coupling.", "The remaining notes are on the crystal's structure and ground state.", "r²SCAN leaves the 4f electron of trivalent Ce at the Fermi level, which can make an insulator a metal. A partly filled 4f shell has several states in r²SCAN, and a calculation can end in one that is up to 0.1 eV per atom above the lowest.", "A partly filled 5f shell has several states in r²SCAN, and a calculation can end in one that is up to 0.1 eV per atom above the lowest, with another gap and another ranking of the magnetic orders.", "The ground state's moments on uranium are the spins alone, without the orbital moments that spin–orbit coupling brings. The real moments on uranium, and their order, may be quite different, or they may vanish.", "r²SCAN puts the filled 5f levels of uranium too high and the empty ones too low, so the real gap may be much wider than r²SCAN's.", "r²SCAN+rVV10 can choose the wrong magnetic order, or give one to a crystal that really has none."], "caution": "The crystal's structure or ground state is in some doubt; see the notes after the results.", "structure": {"cell": {"a": 8.461, "c": 22.793}, "sites": [["Rb", "3a", 0, 0, 0], ["Rb", "9e", 0.5, 0, 0], ["Ce", "9d", 0.5, 0, 0.5], ["U", "3b", 0, 0, 0.5], ["S", "6c", 0, 0, 0.2332], ["S", "18h", 0.1651, 0.8349, 0.5662]], "relaxed_in": "r²SCAN+rVV10", "starting_structure": "a calculated one from the Alexandria database"}, "values": {"mean_charges_e": {"Rb": 0.8, "Ce": 1.87, "U": 1.96, "S": -1.35}, "mean_basin_volumes_Å3": {"Rb": 28.2, "Ce": 20.8, "U": 21.9, "S": 34.2}}, "ground_state": {"method": "r²SCAN+rVV10", "program": "our DFT code", "energy_above_hull_meV_per_atom": 0, "magnetic_order": "ferromagnetic", "kind_of_order_is_decided_in_this_method": false}, "notes_on_the_results": {"notes": ["The remaining notes are on the crystal's structure and ground state.", "The magnetic order is undecided, since the lowest states are too close to rank with confidence.", "The gap depends on the order: in r²SCAN+rVV10 and on the same k-points, another state, with opposed spins and no net moment, has a gap that is 0.07 eV wider."]}, "run_times": {"this_property": ["Our DFT code, r²SCAN+rVV10 single point with Bader charges (16 atoms, 100 k-points, spin-polarised): 4.8 min on 16 vCPUs (Intel Xeon)."]}}